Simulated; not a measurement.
{"formula": "CaFeSi2O6", "space_group": "C2/c", "property": "the elastic constants, and the bulk, shear and Young's moduli, in a hybrid", "method": {"name": "small strains in a hybrid, starting from the crystal as relaxed in HSEsol", "program": "dft", "run_in": "HSEsol", "as_run": ["The DFT code strained the relaxed crystal in HSEsol. Its stresses aren't corrected for its coarse k-mesh, since r²SCAN may not hold this insulator's state."], "by_quantity": ["bulk modulus: HSEsol, Hill's mean"], "in_general": "The crystal is strained slightly along each independent direction, in the hybrid that relaxed it and its own magnetic order. Each cell's atoms are relaxed on a coarse k-mesh, and r²SCAN's change of stress on a fine one corrects for that, except in a magnetic or correlated insulator, or where a strain nearly closes r²SCAN's gap. The moduli are Hill's means at 0 K. The DFT code relaxes the crystal and each strained cell's atoms, and gives the stresses. Our own scripts combine them and fit the constants."}, "caution": "Some of these results are doubtful; see the notes after them.", "values": {"bulk_modulus_in_GPa": 119, "shear_modulus_in_GPa": 55, "Young's_modulus_in_GPa": 142}, "structure": {"cell": {"a": 9.78, "b": 8.945, "c": 5.215, "beta": 104.71}, "sites": [["Ca", "4e", 0, 0.2004, 0.25], ["Fe", "4e", 0, 0.5906, 0.25], ["Si", "8f", 0.2118, 0.0931, 0.7672], ["O", "8f", 0.1193, 0.4087, 0.1527], ["O", "8f", 0.1358, 0.2474, 0.6753], ["O", "8f", 0.1495, 0.0202, 0.0076]], "relaxed_in": "HSEsol", "starting_structure": "a measured one from the Crystallography Open Database"}, "notes_on_the_results": {"notes": ["The DFT code strained the relaxed crystal in HSEsol. Its stresses aren't corrected for its coarse k-mesh, since r²SCAN may not hold this insulator's state.", "Elastic constants in GPa (atoms relaxed under strains of about 1%, x along a and y in the plane of a and b): C₁₁ = 217, C₁₂ = 90.4, C₁₃ = 70.2, C₂₂ = 179, C₂₃ = 67.7, C₃₃ = 267, C₄₄ = 67.3, C₅₅ = 44.2, C₆₆ = 35.7, C₁₅ = 19.6, C₂₅ = 15.1, C₃₅ = 28.9, C₄₆ = −6.4.", "A polycrystal, by Hill's mean: bulk modulus 119 GPa, shear modulus 54.6 GPa, Young's modulus 142 GPa, Poisson's ratio 0.30."]}, "run_times": {"this_calculation": ["HSEsol relaxation in a fixed cell for the elastic constants, 9 runs (40 atoms, 20 k-points, spin-polarised): from 35 min (6 steps) to 2.2 h (10 steps) on 16 vCPUs, summing to 11 h."]}}